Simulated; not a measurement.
{"step": "H2O* + Cl* → HCl* + OH*", "face": "Mo₅Si₃(110)", "about": "Part of a network of reactions for the thermal atomic layer deposition of Mo5Si3 on itself. The slab was cut from the crystal at rev-vdW-DF2's lattice (a = 9.661, c = 4.905 Å), and is 6.8 Å thick, with its lowest 39% of atoms held and Si outermost. In rev-vdW-DF2 it had the lowest surface energy of 18 endings of 3 low-index faces that aren't polar, each in its smallest cell, at chemical potentials midway between those of the film's equilibria with its two neighbouring solids. In rev-vdW-DF2's tests of this slab with Cl, CO and an adatom, a finer k-mesh than the energies' moved an energy of adsorption by up to 0.01 eV (0.7%), a wider cell (where the site was the same) by 0.010 eV (0.5%), and more held layers by 0.11 eV (5.8%), where the percentages are of those energies' mean size.", "method": "Plane-wave PAW DFT in our DFT code. rev-vdW-DF2 made the structures and vibrations, from starts that learned potentials proposed, and r²SCAN+rVV10, optB88-vdW and RPBE are single points on those structures. optB88-vdW is close kin to rev-vdW-DF2, so their agreement shows little, and RPBE has no dispersion, so it binds large fragments too weakly. A star marks what is adsorbed. Each fragment is alone in its cell on a clean face, where a film that grows is crowded and rough. Energies are electronic, with no zero-point energy unless they say so. The slab is Mo30Si24, with its lowest 21 atoms held, in a cell of 1.01 nm² by 22.5 Å, with a dipole correction. Its k-mesh is 2×2 shifted for structures and 3×3 for energies, which are extrapolated from a Gaussian smearing of 0.2 eV. Each energy had a search for lower electronic states. rev-vdW-DF2's also tested for a magnet, and the other methods have spin only where it found one. Wavenumbers are with the slab held still, so by the reduced mass the stretch of a bond to one of its atoms is too low, by up to about half where that atom is much the lighter. Reactants and products are each at their lowest found, and apart, from runs that aren't among those timed here. Atoms count as bonded within 1.22 times the sum of their covalent radii plus 0.1 Å, and hollows of different stacking aren't told apart.", "search": "The learned potential PET-MAD began 18 scans and 40 guesses with the bonds half made, and refined the lowest, which it also tried at 24 other places. Another learned potential climbed from 32 copies of the lowest tops. DFT tried 1 of the lowest paths, and a lower one may exist. Moves between sites and conformers are taken to be faster than the step. One calculator jumped between all these structures, which is the likely cause of any warning on its trajectory's energy.", "known_errors": ["Against 15 barriers of small molecules on Ru, Rh, Ir and NiAl, derived from measurements (three are those of functionals that match molecular beams, one of them RPBE), the mean absolute error was 0.41 eV (46% of the mean size) in rev-vdW-DF2, 0.50 (55%) in r²SCAN+rVV10, 0.35 (39%) in optB88-vdW and 0.16 (18%) in RPBE. On average rev-vdW-DF2 put the 7 from the gas 0.56 eV (77%) too low, the 5 splittings on the surface 0.29 eV (31%) too low and the 3 recombinations 0.28 eV (22%) too high. In rev-vdW-DF2, 29 differences between them of over 0.2 eV (0.87 on average) were 58% off, and 86% had the right sign. So rev-vdW-DF2 missed our pass mark (0.2 eV and 25%, with differences under 50% off and 85% right in sign). RPBE met it. Trends between faces are barely tested. No measured case had a halogen, a precursor or a large ligand, or was on Mo or a silicide.", "A random 162 steps were searched again on PET-MAD alone, about three times as hard and from another seed. In rev-vdW-DF2 its top was over 0.1 eV lower (about 14% of a typical barrier) in 24, and that much higher in 11. Only 10 of the lower ones were converged saddles that lead to the products, and those were at most 0.5 eV lower.", "As a test of the program alone, VASP made r²SCAN+rVV10 single points on the same structures for 1099 steps of smaller fragments without spin. Its barriers differed from our DFT code's by a mean 0.004 eV (0.6% of their mean size), and by at most 0.03."], "outcome": "The top is a saddle that was converged on DFT's forces, with a negative curvature along its mode. DFT relaxations from its two sides gave the structures before and after it. Those could stop at 0.05 eV/Å, so either may be a shelf and no true minimum.", "top_above_the_reactants_eV": {"rev-vdW-DF2": 0.76, "r²SCAN+rVV10": 0.82, "optB88-vdW": 0.74, "RPBE": 0.79, "range": "0.08 eV, 10% of their mean size (0.08 eV without RPBE)"}, "reaction_energy_eV": {"rev-vdW-DF2": 0.83, "r²SCAN+rVV10": 0.91, "optB88-vdW": 0.79, "RPBE": 0.63, "range": "0.28 eV, 35% of their mean size (0.12 eV without RPBE)", "signs": "agree"}, "rates": {"about": "By transition-state theory, at kT/h over the highest in free energy of the top and the two sides, with no tunnelling, diffusion or count of equivalent paths. Where two fragments meet, a constant is per site, and is to be multiplied by both coverages. The adsorbate's atoms vibrate harmonically on a rigid slab, with imaginary modes and those under 50 cm⁻¹ raised to that, which understates the entropy of what is loosely bound.", "°C": [200, 300, 400], "forward": {"rev-vdW-DF2_zero_point_change_to_the_top_eV": -0.1, "rev-vdW-DF2_prefactor_over_the_top_at_300_°C_per_s": "7.7e+11", "log10_rate_constant_per_s": {"rev-vdW-DF2": [4.9, 6.1, 6.9], "r²SCAN+rVV10": [4.3, 5.6, 6.5], "optB88-vdW": [5.1, 6.3, 7.1], "RPBE": [4.6, 5.8, 6.7], "range": [0.8, 0.7, 0.6], "range_without_RPBE": [0.8, 0.7, 0.6]}}, "backward": {"rev-vdW-DF2_zero_point_change_to_the_top_eV": 0.0, "rev-vdW-DF2_prefactor_over_the_top_at_300_°C_per_s": "1.9e+11", "log10_rate_constant_per_s": {"rev-vdW-DF2": [12.1, 11.9, 11.7], "r²SCAN+rVV10": [12.3, 12.1, 11.9], "optB88-vdW": [11.8, 11.7, 11.5], "RPBE": [9.5, 9.8, 10.0], "range": [2.8, 2.3, 1.9], "range_without_RPBE": [0.5, 0.4, 0.4]}}}, "in_rev-vdW-DF2": {"apart": {"H2O*": "O to 1 Mo", "Cl*": "Cl to 2 Mo", "HCl*": "no bond to the slab", "OH*": "O to 2 Mo"}, "along_the_path": {"before": {"eV_against_the_top_on_the_structures_mesh": -0.04, "parting_O1–H3_Å": 1.05, "forming_H3–Cl4_Å": 1.78, "bonded": "O to 2 Mo; Cl to 1 Si"}, "top": {"eV_against_the_top_on_the_structures_mesh": 0.0, "parting_O1–H3_Å": 1.24, "forming_H3–Cl4_Å": 1.52, "bonded": "O to 2 Mo"}, "after": {"eV_against_the_top_on_the_structures_mesh": -0.06, "parting_O1–H3_Å": 1.63, "forming_H3–Cl4_Å": 1.34, "bonded": "O to 2 Mo"}}, "at_the_top": {"bonds_to_the_slab_Å": {"O1–Mo(s)": [2.21, 2.21]}, "own_bonds_Å": {"O1–H2": 0.98, "O1–H3": 1.24, "H3–Cl4": 1.52}, "bader_charge_e": -0.64, "bader_charges_e": {"O1": -1.15, "H2": 0.58, "H3": 0.5, "Cl4": -0.57}, "work_function_eV": {"clean": 4.92, "with_it": 4.99}, "d_band_centre_of_the_bonded_atoms_when_clean_eV": -0.32, "largest_move_of_a_slab_atom_Å": 0.15, "wavenumbers_cm-1": "131i 50 115 264 293 432 642 660 817 940 1302 3594", "structure_Å": "O1 0.00 0.00 0.87; H2 0.58 -0.54 1.45; H3 -0.78 0.72 1.50; Cl4 -1.84 1.71 1.96; Mo(s) 0.89 0.97 -0.90; Mo(s) -0.90 -0.96 -0.90"}}, "notes": ["In rev-vdW-DF2, r²SCAN+rVV10, optB88-vdW the top lies below the reactants or the products, so the barrier is only the rise to the higher of those."], "run_times": ["a search for a fragment's poses with the learned potential PET-MAD (57 atoms): 101 s on 16 vCPUs (Intel Xeon).", "a search for a step's saddles with the learned potential PET-MAD (58 atoms): 925 s on 16 vCPUs (AMD EPYC).", "rev-vdW-DF2 search for a saddle and its ends in our DFT code, with the learned potential PET-MAD choosing the steps, 2 runs (58 atoms): 77 to 260 s each on 16 vCPUs (AMD EPYC).", "rev-vdW-DF2 relaxation of a slab in our DFT code (54 atoms): 20 s on 16 vCPUs (AMD EPYC).", "rev-vdW-DF2 single point on a slab in our DFT code, with a search for lower electronic states, 3 runs (54 to 58 atoms): 14 to 514 s each on 16 vCPUs (AMD EPYC, Intel Xeon).", "r²SCAN+rVV10 single point on a slab in our DFT code, with a search for lower electronic states, 2 runs (54 to 58 atoms): 98 to 105 s each on 16 vCPUs (AMD EPYC, Intel Xeon).", "optB88-vdW single point on a slab in our DFT code, with a search for lower electronic states, 2 runs (54 to 58 atoms): 19 to 40 s each on 16 vCPUs (AMD EPYC, Intel Xeon).", "RPBE single point on a slab in our DFT code, with a search for lower electronic states, 2 runs (54 to 58 atoms): 16 to 28 s each on 16 vCPUs (AMD EPYC).", "searches for saddles and their ends with a learned potential, and not DFT (58 atoms): 26 s on one shared H100.", "rev-vdW-DF2 force constants of an adsorbate by finite differences in our DFT code (58 atoms): 628 s on 16 vCPUs (Intel Xeon)."]}